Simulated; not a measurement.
{"formula": "Fe2CoAl", "space_group": "Immm", "property": "phonon-limited electrical resistivity", "method": {"name": "Harmonic phonons and their coupling to each spin's electrons by linear response in PBEsol, without spin–orbit coupling, and then the Boltzmann equation with the spins held in the ground state's order, whose result our own script scales to the converged plasma energies", "program": "dft", "known_error": "It leaves out magnons and disorder of the spins, and in our tests it gave 0.24 to 0.79 times the measured resistivities of seven magnets that are ordered at 300 K, and Fe's current a polarisation of 21%, against 77% measured in a film (arXiv:2412.20531)."}, "notes": ["The mesh of phonons stands for a supercell 11 Å wide.", "The resistivity that is given without an axis is the inverse of the conductivity's mean over directions, any mean free path is a mean too, and each plasma energy a root mean square.", "Magnons and disorder of the spins are left out. They add to the resistivity and mix the two spins' currents, the more so the nearer the ordering temperature is, which isn't calculated here.", "A magnet's phonons are interpolated plainly, with no correction from the mesh for the Fermi surface, which can put λ a fifth or more off.", "These numbers are for spins that are held in order, which can itself make directions differ. If the real crystal orders only below 300 K, or not at all, then at 300 K its current isn't polarised, and any disordered moments may scatter more than the phonons do.", "It's in PBEsol since we don't run r²SCAN's linear response on magnets.", "The remaining notes are on the crystal's structure and ground state.", "r²SCAN puts the magnetic metals Cr, Fe and Co too low in energy beside many of their compounds, so one that has been made can seem unstable, most of all where that element is among its competing phases.", "r²SCAN can give a metal moments that are too large, or that the real one lacks, and can choose the wrong order."], "caution": "Some of these results are doubtful; see the notes after them.", "structure": {"cell": {"a": 2.912, "b": 3.996, "c": 8.152}, "sites": [["Fe", "4i", 0, 0, 0.2376], ["Co", "2b", 0, 0.5, 0.5], ["Al", "2d", 0.5, 0, 0.5]], "relaxed_in": "r²SCAN", "starting_structure": "a calculated one from the Alexandria database"}, "values": {"resistivity_300K_microohm_cm": 11, "resistivity_by_axis_300K_microohm_cm": {"a": 11, "b": 9.8, "c": 12}, "current_weighted_mean_free_path_300K_nm": 11, "currents_spin_polarisation_towards_the_majority_percent": 57, "largest_size_of_that_polarisation_along_any_direction_percent": 83, "carriers_by_spin": {"majority": {"plasma_energy_eV": 4.1, "states_at_fermi_level_per_eV_per_atom": 0.33, "electron_phonon_coupling_lambda": 0.21, "transport_electron_phonon_coupling": 0.22}, "minority": {"plasma_energy_eV": 2.4, "states_at_fermi_level_per_eV_per_atom": 0.31, "electron_phonon_coupling_lambda": 0.26, "transport_electron_phonon_coupling": 0.28}}}, "ground_state": {"method": "r²SCAN", "program": "dft", "energy_above_hull_meV_per_atom": 51, "magnetic_order": "ferromagnetic"}, "notes_on_the_results": {"notes": ["The values aren't for the structure given, but for the one to which it relaxes again in PBEsol, where its volume is 5.2% smaller. The moments within its atoms' spheres are 21% below the ground state's, and its net moment is 5.25 μB per formula unit, against the ground state's 6.43.", "The current is shared between the spins by Ziman's formula, as if only phonons scattered, and no collision flipped a spin. Its polarisation is then +57% in the mean over directions, and runs from +29% to +83% with the direction.", "Any mean free path isn't scaled to the converged plasma energies, and its convergence wasn't checked. With an eighth of the points on the mesh for the Fermi surface, the resistivity differs by up to 2%. For any spin that carries much of the current, the full mesh's density of states is within 3% of the converged one. The phonons' own mesh wasn't refined. At q = (0, 0.5, 0.5) and q = (0.5, 0, 0.5) in the reciprocal axes of the cell that is given, where a distortion would double the primitive cell, the phonons are merely interpolated, so an instability there could be missed."]}, "run_times": {"this_property": ["PBEsol single point (4 atoms, 192 k-points, spin-polarised): 4 s on 4 vCPUs (Intel Xeon 6975P-C).", "PBEsol relaxation, 2 runs (4 atoms, spin-polarised): 18 s (960 k-points, 8 steps) and 96 s (5,184 k-points, 5 steps) on 4 vCPUs (Intel Xeon).", "PBEsol DFPT electron–phonon coupling with its ground state and Boltzmann resistivity (4 atoms, 864 k-points, 32-point q-mesh, 16,384-point fine k- and q-mesh, spin-polarised): 31 min on 60 vCPUs (Intel Xeon).", "Together these used 31 vCPU-hours."]}}